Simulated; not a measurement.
{"material": "amorphous SiO₂/largely crystalline HfO₂ with an oxide layer of W", "family": "dipole layers between amorphous silica and largely crystalline hafnia", "design": {"dopant": "W", "codopant": null, "share": 50}, "added_cations_1e14_per_cm2": {"W": 7.26}, "method": "Learned potentials made this structure. NEP89 quenched the two films, and PET-MAD relaxed them, and then, with every mass set to 25 u, melted the middle of the stack at 5000 K, held it at 3200 K for 4.5 ps, cooled it to 1400 K in 9 ps and then to 100 K, and relaxed it. r²SCAN at 500 eV (PAW, Γ point, dipole correction) then relaxed it for up to 12 steps, towards 0.12 eV/Å. Atoms tagged 0 stayed where the potentials put them, and those tagged 2 moved as one body. The undoped stacks' and crystalline oxides' values were calculated beforehand in the DFT code, with the same PAW files. A threshold shift is the vacuum step of a blank, which is the same stack with a layer of HfO₂, less this stack's.", "check_against_measurements": "This method missed its check: for six elements, differences between mean shifts were 0.32 V off, where 0.25 was allowed and predicting no change gives 0.44. That supports a large change's direction, and not its size. The other quantities are unchecked. No measured shift was compared for W.", "limits": "There is no silicon channel, gate metal or fixed charge, and the layer was put at the interface by hand. The potentials have no explicit long-range electrostatics. PET-MAD's energies favour large dipoles more than r²SCAN's do, so it probably exaggerates differences between layers. The slab's free faces can set its gap. The melt's height is fixed by an assumed volume for each oxide, which the added thickness mostly repeats.", "note": "This is one small glass. Its step scatters from glass to glass by 0.6 to 1.2 V, depending on the layer, so only the mean of many is a prediction. A state's shares are as the DFT code divides it among the atoms, and another division would give other shares.", "zero_of_the_shifts": "The blank only adds HfO₂ to HfO₂, which should shift nothing, yet its vacuum step lies 0.26 ± 0.05 V from that of the stack with no layer, for an unknown cause. So the zero of these shifts is unsure by about that much, and those from the blank were mostly more negative than the measured ones. This layer's mean shift is negative from the blank and positive from the stack with no layer, so the calculation doesn't show which way it moves a threshold.", "threshold_shift_of_all_cells_V": {"mean": -0.239, "standard_error": 0.08, "cells": 127, "mean_from_the_stack_with_no_layer": 0.022}, "r2SCAN": {"vacuum_step_hafnia_less_silica_eV": 0.123, "slab_gap_eV": 1.768, "highest_filled_state_shares": {"O": 0.95, "Si": 0.0, "Hf": 0.05, "W": 0.0}, "lowest_empty_state_shares": {"O": 0.4, "Si": 0.03, "Hf": 0.0, "W": 0.57}, "threshold_shift_V": -0.857, "largest_force_left_eV_per_angstrom": 0.084, "dopants": {"W": {"effective_coordination_number": 4.36, "oxygen_bond_angstrom": 1.823, "share_of_its_oxygens_on_Si": 0.24, "share_of_its_oxygens_on_Hf": 0.38}}, "Si_O_Si_bridges": 44, "oxygens_on_one_Si": 8, "O_O_bonds": 0}, "structure_from_the_learned_potentials": {"cell_angstrom": [10.5, 10.5, 31.0], "elements": "O O Si O O O O O O O Si O O O Si Si O O Si Si O O Si Si O O Si O Si Si O Si Si Si Si Si O Si Si O Si O Si O O O O O Si O O O O O O Si O O O O O O O Si O O Si O O O O O O Hf Hf Hf O O O Hf O O O O O Hf O O O Hf Hf Hf O O O Hf O O O O O Hf O O O O O O O Hf O O O O Hf O Hf O O Hf Hf O O O Hf O O O O O Hf O Hf Hf Hf Hf O Hf O O O Hf O Hf O W W O O W O O W O O W O W O O O O O O O O O O W W O O O O O O", "tags": "10100010110100101111011010000011100011111111101011110000100000100001011122112221211122111112122221211212212122121111121221112222222111121112222111111111111111111111111111111111", "positions_angstrom": [[8.707, 8.766, 10.2], [10.096, 2.97, 6.191], [2.117, 10.215, 11.152], [10.276, 7.886, 8.314], [8.275, 9.634, 7.671], [0.673, 5.413, 7.433], [10.063, 2.161, 10.663], [6.567, 9.819, 5.526], [1.06, 6.374, 9.909], [1.644, 1.031, 11.95], [7.968, 6.648, 6.54], [9.575, 4.973, 17.342], [10.433, 0.871, 7.735], [6.603, 4.826, 8.532], [8.532, 7.086, 13.838], [10.237, 1.318, 6.181], [6.908, 6.698, 13.662], [7.548, 10.442, 11.77], [6.939, 0.764, 10.527], [2.013, 5.477, 10.844], [8.426, 7.992, 5.684], [3.621, 0.123, 10.694], [7.377, 5.528, 12.598], [3.906, 7.888, 8.09], [3.151, 6.431, 11.548], [9.047, 0.356, 5.556], [1.273, 0.52, 8.566], [5.052, 3.951, 6.71], [8.095, 9.594, 6.058], [8.754, 8.41, 8.623], [7.958, 3.825, 10.5], [3.467, 7.857, 12.267], [3.111, 2.824, 9.772], [2.573, 0.771, 6.027], [4.541, 2.48, 7.161], [5.128, 10.182, 6.191], [2.197, 8.826, 11.976], [0.069, 1.364, 11.959], [8.773, 9.395, 11.704], [8.827, 8.347, 12.891], [6.728, 4.815, 10.121], [4.853, 8.635, 11.874], [4.739, 9.483, 10.493], [2.612, 4.373, 9.806], [1.19, 4.788, 12.09], [2.347, 10.496, 7.462], [5.997, 10.177, 9.784], [4.578, 6.407, 7.941], [8.904, 2.775, 9.743], [7.913, 1.488, 9.458], [7.078, 6.082, 11.078], [5.308, 4.329, 10.73], [7.896, 7.128, 8.109], [5.435, 1.147, 6.873], [3.135, 2.264, 6.365], [9.962, 4.317, 7.153], [10.018, 10.363, 12.009], [4.354, 2.448, 8.768], [2.32, 7.533, 7.851], [6.473, 6.124, 6.183], [8.878, 5.3, 6.43], [1.109, 0.936, 5.346], [4.078, 8.365, 9.575], [0.96, 6.769, 8.326], [9.624, 3.639, 8.6], [4.681, 8.892, 7.076], [5.628, 5.337, 7.334], [1.884, 1.905, 9.233], [3.78, 10.468, 5.267], [2.186, 1.726, 16.214], [10.33, 2.421, 13.154], [1.186, 9.994, 9.812], [5.749, 5.64, 23.722], [7.004, 2.138, 25.304], [8.477, 4.077, 20.303], [5.762, 2.071, 21.518], [8.472, 5.642, 23.909], [5.75, 2.139, 23.722], [5.712, 0.389, 25.678], [5.266, 1.724, 18.144], [5.71, 7.395, 25.678], [9.277, 2.16, 20.23], [9.708, 0.382, 22.069], [4.872, 5.243, 19.771], [0.457, 3.891, 25.67], [9.588, 7.39, 24.197], [7.088, 1.839, 16.943], [7.649, 6.034, 20.988], [7.288, 4.02, 18.775], [3.135, 0.206, 20.388], [5.737, 9.226, 21.522], [7.006, 9.137, 25.304], [7.422, 8.781, 20.563], [3.224, 2.141, 23.918], [5.752, 9.135, 23.72], [9.587, 3.89, 24.196], [0.458, 0.39, 25.671], [2.202, 8.983, 20.499], [8.474, 9.139, 23.91], [4.49, 3.969, 22.069], [4.433, 0.423, 22.084], [4.336, 7.393, 24.208], [4.802, 9.716, 19.891], [8.154, 7.388, 25.727], [2.899, 3.89, 25.73], [4.971, 7.366, 22.024], [5.711, 3.893, 25.679], [9.879, 3.904, 22.086], [8.151, 3.89, 25.722], [1.749, 9.139, 25.304], [9.96, 5.528, 20.014], [0.457, 7.39, 25.671], [9.829, 9.286, 20.119], [7.134, 5.565, 16.286], [5.845, 5.564, 21.618], [3.081, 10.388, 14.254], [0.436, 2.04, 21.528], [0.5, 5.634, 23.714], [10.213, 7.354, 21.924], [1.75, 5.638, 25.302], [7.006, 5.64, 25.303], [6.988, 0.432, 21.913], [7.421, 6.692, 18.456], [4.739, 0.911, 16.188], [9.587, 0.391, 24.198], [3.222, 9.143, 23.918], [2.898, 0.391, 25.733], [3.223, 5.642, 23.916], [0.497, 2.138, 23.716], [8.153, 0.389, 25.725], [4.338, 0.391, 24.209], [1.754, 0.545, 21.951], [8.838, 7.437, 19.912], [8.32, 0.258, 20.394], [0.641, 9.279, 21.598], [4.338, 3.893, 24.207], [2.482, 5.844, 20.803], [5.984, 5.115, 17.842], [4.418, 4.675, 13.459], [0.499, 9.136, 23.716], [8.47, 2.139, 23.91], [1.751, 2.14, 25.302], [2.896, 7.39, 25.731], [0.662, 5.498, 21.588], [4.224, 2.387, 20.103], [5.168, 3.16, 12.255], [8.705, 6.386, 16.987], [9.147, 7.201, 15.295], [8.783, 0.099, 15.487], [3.253, 4.239, 20.239], [6.078, 1.866, 11.342], [6.999, 3.672, 21.62], [0.927, 3.835, 13.722], [1.037, 9.934, 17.512], [2.505, 3.956, 18.734], [8.635, 0.957, 16.96], [1.821, 3.554, 21.361], [1.449, 1.041, 17.817], [9.637, 7.569, 18.044], [3.705, 7.548, 13.859], [1.242, 1.304, 19.653], [4.4, 5.93, 16.248], [6.607, 1.458, 19.685], [4.795, 2.122, 13.719], [4.917, 3.476, 17.484], [8.964, 5.707, 12.996], [8.352, 10.316, 18.282], [3.31, 0.821, 18.317], [3.777, 5.875, 14.615], [3.526, 1.356, 14.979], [10.42, 4.232, 15.014], [6.755, 4.047, 12.852], [10.25, 1.85, 17.354], [3.58, 2.698, 11.362], [2.095, 5.42, 14.658], [2.372, 2.856, 14.088]]}, "structure_after_r2SCAN": {"cell_angstrom": [10.5, 10.5, 31.0], "elements": "O O Si O O O O O O O Si O O O Si Si O O Si Si O O Si Si O O Si O Si Si O Si Si Si Si Si O Si Si O Si O Si O O O O O Si O O O O O O Si O O O O O O O Si O O Si O O O O O O Hf Hf Hf O O O Hf O O O O O Hf O O O Hf Hf Hf O O O Hf O O O O O Hf O O O O O O O Hf O O O O Hf O Hf O O Hf Hf O O O Hf O O O O O Hf O Hf Hf Hf Hf O Hf O O O Hf O Hf O W W O O W O O W O O W O W O O O O O O O O O O W W O O O O O O", "tags": "10100010110100101111011010000011100011111111101011110000100000100001011122112221211122111112122221211212212122121111121221112222222111121112222111111111111111111111111111111111", "positions_angstrom": [[8.684, 8.744, 10.204], [10.096, 2.97, 6.191], [2.072, 10.203, 11.16], [10.276, 7.886, 8.314], [8.275, 9.634, 7.671], [0.673, 5.413, 7.433], [9.981, 2.054, 10.617], [6.567, 9.819, 5.526], [1.039, 6.37, 9.904], [1.587, 1.03, 11.931], [7.968, 6.648, 6.54], [9.328, 4.984, 17.304], [10.433, 0.871, 7.735], [6.603, 4.826, 8.532], [8.298, 7.118, 13.898], [10.237, 1.318, 6.181], [6.697, 6.693, 13.658], [7.583, 10.5, 11.739], [6.883, 0.794, 10.535], [1.958, 5.45, 10.853], [8.426, 7.992, 5.684], [3.58, 0.104, 10.705], [7.231, 5.52, 12.633], [3.906, 7.888, 8.09], [3.074, 6.408, 11.591], [9.047, 0.356, 5.556], [1.273, 0.52, 8.566], [5.052, 3.951, 6.71], [8.095, 9.594, 6.058], [8.754, 8.41, 8.623], [7.946, 3.829, 10.512], [3.408, 7.84, 12.296], [3.105, 2.833, 9.774], [2.573, 0.771, 6.027], [4.541, 2.48, 7.161], [5.128, 10.182, 6.191], [2.148, 8.81, 11.974], [0.005, 1.313, 11.945], [8.732, 9.374, 11.713], [8.643, 8.349, 12.92], [6.663, 4.766, 10.139], [4.799, 8.603, 11.89], [4.703, 9.468, 10.52], [2.595, 4.377, 9.8], [1.088, 4.716, 12.03], [2.347, 10.496, 7.462], [5.962, 10.17, 9.82], [4.578, 6.407, 7.941], [8.858, 2.772, 9.727], [7.792, 1.544, 9.42], [6.969, 6.043, 11.097], [5.258, 4.237, 10.727], [7.896, 7.128, 8.109], [5.435, 1.147, 6.873], [3.135, 2.264, 6.365], [9.962, 4.317, 7.153], [10.024, 10.28, 12.037], [4.354, 2.448, 8.768], [2.32, 7.533, 7.851], [6.473, 6.124, 6.183], [8.878, 5.3, 6.43], [1.109, 0.936, 5.346], [4.074, 8.356, 9.573], [0.96, 6.769, 8.326], [9.624, 3.639, 8.6], [4.681, 8.892, 7.076], [5.628, 5.337, 7.334], [1.884, 1.907, 9.22], [3.78, 10.468, 5.267], [1.806, 1.445, 16.188], [10.217, 2.382, 13.118], [1.164, 9.989, 9.8], [5.315, 5.508, 23.862], [6.57, 2.006, 25.444], [8.056, 3.944, 20.487], [5.311, 1.946, 21.668], [8.038, 5.51, 24.049], [5.316, 2.006, 23.862], [5.278, 0.257, 25.819], [4.879, 1.601, 18.289], [5.276, 7.263, 25.818], [8.861, 2.027, 20.374], [9.283, 0.255, 22.207], [4.487, 5.073, 19.887], [0.023, 3.758, 25.81], [9.154, 7.258, 24.337], [6.712, 1.72, 17.084], [7.206, 5.902, 21.124], [7.009, 3.905, 18.851], [2.706, 0.082, 20.496], [5.296, 9.102, 21.655], [6.572, 9.005, 25.444], [6.976, 8.658, 20.69], [2.79, 2.009, 24.058], [5.319, 9.003, 23.86], [9.153, 3.758, 24.336], [0.024, 0.258, 25.811], [1.777, 8.861, 20.628], [8.04, 9.007, 24.05], [4.043, 3.843, 22.192], [3.984, 0.286, 22.211], [3.902, 7.261, 24.348], [4.397, 9.638, 20.004], [7.72, 7.256, 25.867], [2.465, 3.758, 25.87], [4.532, 7.24, 22.148], [5.277, 3.76, 25.819], [9.46, 3.78, 22.218], [7.718, 3.758, 25.862], [1.315, 9.007, 25.444], [9.533, 5.396, 20.149], [0.023, 7.258, 25.811], [9.394, 9.157, 20.28], [6.812, 5.487, 16.389], [5.406, 5.438, 21.765], [2.931, 10.358, 14.191], [0.012, 1.916, 21.661], [0.066, 5.502, 23.854], [9.799, 7.216, 22.054], [1.316, 5.506, 25.442], [6.572, 5.508, 25.443], [6.543, 0.305, 22.05], [7.049, 6.585, 18.567], [4.409, 0.821, 16.278], [9.153, 0.259, 24.338], [2.788, 9.011, 24.058], [2.464, 0.259, 25.873], [2.789, 5.51, 24.056], [0.063, 2.006, 23.856], [7.719, 0.257, 25.865], [3.904, 0.259, 24.349], [1.326, 0.43, 22.048], [8.404, 7.312, 20.058], [7.888, 0.135, 20.552], [0.214, 9.151, 21.74], [3.905, 3.761, 24.347], [2.062, 5.705, 20.901], [5.693, 4.99, 17.976], [4.274, 4.65, 13.444], [0.065, 9.003, 23.856], [8.036, 2.007, 24.05], [1.317, 2.008, 25.442], [2.462, 7.258, 25.871], [0.244, 5.368, 21.717], [3.78, 2.247, 20.23], [5.064, 3.105, 12.333], [8.366, 6.353, 17.067], [8.786, 7.246, 15.395], [8.308, -0.091, 15.632], [2.837, 4.108, 20.337], [6.005, 1.817, 11.431], [6.547, 3.546, 21.753], [0.761, 3.829, 13.72], [0.65, 9.78, 17.657], [2.107, 3.826, 18.82], [8.238, 0.812, 17.087], [1.396, 3.415, 21.442], [1.064, 0.898, 17.893], [9.232, 7.506, 18.197], [3.632, 7.54, 13.893], [0.815, 1.192, 19.711], [4.119, 5.766, 16.227], [6.193, 1.378, 19.831], [4.612, 2.106, 13.786], [4.587, 3.356, 17.627], [8.797, 5.742, 13.076], [7.954, 10.206, 18.435], [2.91, 0.71, 18.378], [3.573, 5.835, 14.586], [3.248, 1.29, 15.042], [10.213, 4.203, 14.982], [6.644, 4.022, 12.89], [9.879, 1.708, 17.369], [3.511, 2.668, 11.374], [1.861, 5.454, 14.531], [2.194, 2.868, 14.194]]}, "run_times": ["melt and quench of 2 cells with the learned potential PET-MAD, 64 runs (176 atoms): 2,266 to 5,828 s each on 4 vCPUs (AMD EPYC, Intel Xeon).", "r²SCAN relaxation, 126 runs (176 atoms): 113 to 816 s each on 16 vCPUs (AMD EPYC, Intel Xeon).", "HSE06 single point, 4 runs (176 atoms): 574 to 992 s each on 16 vCPUs (AMD EPYC, Intel Xeon).", "r²SCAN relaxation (176 atoms): 554 s on 16 vCPUs (AMD EPYC)."]}